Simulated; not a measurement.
{"formula": "CuS2", "space_group": "Pa-3", "property": "relaxed structure and formation energy", "method": {"name": "r²SCAN", "program": "dft", "known_error": "On compounds other than oxides and halides in our tests, it missed measured formation enthalpies by 0.06 eV per atom and volumes by 1.6% on average. Its competing phases and elements may have used any of our builds. Put on one zero, their energies agreed within 0.13 meV per atom in nine of ten, but about one magnetic run in fifty ended in another state."}, "notes": ["A learned potential took the relaxation's first steps, and DFT finished it. No distortion of lower symmetry was looked for, except any that an order of spins or orbitals brings, so the crystal may be unstable against one.", "The hull is built from a list of measured and predicted phases of these elements, in the same method. Most of those were relaxed by a learned potential and then loosely by DFT, which in a few left the potential's cell as it was.", "In our tests the cohesive energies of 22 transition metals missed by 0.4 eV per atom on average, and a compound carries its elements' errors in proportion.", "The states at the Fermi level are averaged over about 0.1 eV.", "The measured crystal that matches it was made under high pressure, and may be only metastable at normal pressure.", "The formation energy is relative to fcc Cu and orthorhombic S₈."], "structure": {"cell": {"a": 5.785}, "sites": [["Cu", "4a", 0, 0, 0], ["S", "8c", 0.3991, 0.3991, 0.3991]], "relaxed_in": "r²SCAN", "before_relaxation": {"source": "a measured one from the Crystallography Open Database", "space_group": "Pa-3", "cell": {"a": 5.789}, "sites": [["Cu", "4a", 0, 0, 0], ["S", "8c", 0.3988, 0.3988, 0.3988]]}}, "values": {"formation_energy_eV_per_atom": -0.185, "energy_above_hull_meV_per_atom": 10, "cohesive_energy_eV_per_atom": 3.45, "band_gap_eV": 0.0, "states_at_fermi_level_per_eV_per_atom": 0.48, "unenhanced_sommerfeld_coefficient_mJ_per_K2_per_mol_of_atoms": 1.13, "density_g_per_cm3": 4.38, "volume_Å3_per_atom": 16.13, "magnetic_order": "none", "dimensions_of_bonding": 3, "is_polar": false, "nearest_neighbours_Å": {"S–S": 2.02, "Cu–S": 2.45}, "neighbours": {"Cu": "6 S at 2.45 Å [CuS₆ octahedron, angles 87 to 93°]", "S": "1 S at 2.02 Å and 3 Cu at 2.45 Å"}, "lowest_mixture_of_other_formulas": [{"formula": "CuS", "space_group": "R-3m", "share_of_atoms": 0.667, "formation_energy_eV_per_atom": -0.293, "structure_is_from": "our own calculations"}, {"formula": "S", "share_of_atoms": 0.333}], "energy_above_that_mixture_meV_per_atom": 10}, "measured": ["Measured at an unlisted temperature: a = 5.789 Å (American Mineralogist 64, 1265, 1979; COD 9000742). That crystal was made under high pressure. The relaxed volume is 0.2% smaller. In the measured cell, the relaxed fractional coordinates put every atom within 0.01 Å of its measured place.", "The measured bulk modulus is 99 GPa, with its pressure derivative fixed at 4, by x-ray diffraction under pressure, on a powder (Jiang et al., Chinese Journal of High Pressure Physics, 2020).", "The measured highest Raman-active phonon that isn't an LO mode is 512 cm⁻¹, at room temperature, by Raman scattering (Jiang et al., Chinese Journal of High Pressure Physics, 2020).", "The measured superconducting critical temperature is 1.5 K, by resistivity and heat capacity, on a single crystal (Kakihana et al., Journal of the Physical Society of Japan, 2019).", "Measured: band gap 0 eV (pyrite, a metal, no gap).", "Measured: density 4.24 g/cm³ (pyrite type).", "Measured: volume 16.17 Å³/atom (diffraction)."], "notes_on_the_results": {"notes": ["Through its 6 S, Cu shares corners with 12 Cu (Cu–S–Cu 113°).", "The CuS in the mixture lies 8 meV per atom below a measured form, which is in space group P6_3/mmc (COD 9009723).", "Another structure of this formula, one from the Materials Project in space group Pnnm, lies 3 meV per atom below the crystal, which counts as a tie, and its volume is about 2% larger.", "The relaxed crystal is itself among the listed phases, one from the Materials Project, and the Materials Project or the COD lists a sample in its space group.", "No lower state came from starting with parallel or opposed spins."]}, "run_times": {"relaxation_and_ground_state": ["r²SCAN single point, 7 runs (12 atoms): from 6 s (256 k-points, light settings) to 11 s (250 k-points, spin-polarised, light settings) on 4 vCPUs (AMD EPYC), summing to 60 s.", "r²SCAN single point, 4 runs (spin-polarised, light settings): from 9 s (12 atoms, 250 k-points) to 21 s (24 atoms, 128 k-points) on 16 vCPUs (AMD EPYC), summing to 61 s.", "r²SCAN relaxation (12 atoms, 250 k-points, 5 steps): 7 s on 16 vCPUs (AMD EPYC).", "r²SCAN single point with band energies (12 atoms, 250 k-points, bands at 69 k-points): 12 s on 4 vCPUs (AMD EPYC).", "Together these used 23 vCPU-minutes."]}}